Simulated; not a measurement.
{"formula": "RbAs", "space_group": "P2_12_12_1", "property": "refractive index and optical absorption", "method": {"name": "r²SCAN+rVV10 by independent particles, moved to HSE06's gap, without excitons, local fields, phonons or spin–orbit coupling", "program": "dft", "known_error": "In our tests on 54 crystals with direct gaps over 1.2 eV, it missed the refractive index measured below the gap by 3% on average, while Abbe numbers were about a quarter too high, and absorption near the edge was often only half the measured."}, "notes": ["The onsets share the error of HSE06's gap. In our tests on 150 semiconductors to which it gave 1 to 4 eV, HSE06 missed the measured gap by 0.3 eV on average, and was up to about 1 eV too narrow in ionic ones."], "caution": "Some of these results are doubtful; see the notes after them.", "structure": {"cell": {"a": 6.56, "b": 6.88, "c": 11.98}, "sites": [["Rb", "4a", 0.0959, 0.1122, 0.4153], ["Rb", "4a", 0.1723, 0.3378, 0.78], ["As", "4a", 0.0913, 0.5727, 0.5286], ["As", "4a", 0.1738, 0.1811, 0.1086]], "relaxed_in": "r²SCAN+rVV10", "starting_structure": "a measured one from the Crystallography Open Database"}, "values": {"refractive_index_at_long_wavelengths": 2.6, "electronic_permittivity": 6.77, "refractive_index_at_589_nm": 2.85, "refractive_index_at_589_nm_by_polarisation": {"along a": 2.73, "along b": 2.98, "along c": 2.85}, "birefringence_at_long_wavelengths": 0.551, "birefringence_at_589_nm": 0.255, "abbe_number": null, "onset_of_direct_absorption_at_1_per_μm_eV": 1.31, "onset_above_band_gap_eV": 0.02, "onset_of_direct_absorption_at_10_per_μm_eV": 1.83, "direct_absorption_at_589_nm_per_μm": 9.7, "efficiency_of_an_ideal_solar_cell_0.5_μm_thick_by_direct_absorption_percent": 32.3}, "ground_state": {"method": "r²SCAN+rVV10", "program": "dft", "energy_above_hull_meV_per_atom": 0, "magnetic_order": "none"}, "notes_on_the_results": {"notes": ["Every transition is moved up by 0.37 eV, which makes the least direct gap 1.29 eV, as in HSE06. That is also its band gap.", "The transition across r²SCAN+rVV10's least direct gap, at Γ, is weak: its Kane energy 2|p|²/m is 0.81 eV, as a mean over polarisations (2.4 along a, 0.00 along b and 0.00 along c). The first transition at that point whose mean Kane energy is 1 eV or more lies 1.89 eV higher.", "Some polarisation reaches 1 per μm at 1.29 eV, and at 1.80 eV all of them do, a spread of 0.51 eV. By axis, it is first reached at 1.29 eV along a, 1.55 eV along b and 1.80 eV along c.", "Up to 8 eV, the mean ε₂, smoothed, has peaks of 3.1 at 1.9 eV, 10 at 3.1 eV, 7.9 at 4.8 eV and 6.4 at 5.8 eV.", "Light of 589 nm lies above the direct gap, so the index there is the real part of a complex one, which we haven't tested and which can change fast with the wavelength. The mean index rises by 0.2115 from 656 to 486 nm, for an Abbe number of 8.7, which doesn't count, since the crystal absorbs at or near those wavelengths.", "Sunlight (AM1.5G) offers 36.0 mA/cm² above the band gap of 1.29 eV, of which a film 500 nm thick on a mirror, with no reflection at its front, absorbs 35.1. With only the radiative loss of a perfect absorber with that gap, a film's efficiency would be 32.3%.", "The remaining notes are on the crystal's structure and ground state.", "At its size, the gap in r²SCAN+rVV10 is typically 20 to 40% too narrow, by our tests, and can be under half the real one."]}, "run_times": {"this_property": ["HSE06 single point (16 atoms, 32 k-points): 39 s on 32 vCPUs (AMD EPYC).", "r²SCAN+rVV10 single point with independent-particle optics (16 atoms, 64 k-points, 93 empty bands): 28 min on 4 vCPUs (AMD EPYC).", "r²SCAN+rVV10 single point with independent-particle optics (16 atoms, 64 k-points, 1 k-point for the optics, 27 empty bands): 35 s on 16 vCPUs (AMD EPYC).", "Together these used 2.4 vCPU-hours."]}}